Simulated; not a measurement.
{"film": "amorphous In–Ga–Zn oxide (In:Ga:Zn = 2:1:3)", "defect": "one added H", "method": "Plane-wave PAW DFT in VASP 6.6.1, with the potentials In_d, Ga_d_GW, Zn, O and H, at 450 eV, in a periodic amorphous cell of about 72 metal atoms, made self-consistent at the one k-point (¼, ¼, ¼). Each run begins with a rough one in PBEsol, which in a charged cell gives a BRMIX warning, as it starts from neutral atoms. Every run is a single point at a structure that r²SCAN relaxed in our DFT code, in a cell that a learned potential had quenched. A defect's structure is a minimum from a search about one site. It needn't be the lowest there, nor its charge the stable one. The cell has one defect for about 100 O, and a uniform background cancels any charge. Its O are matched to the perfect film's by the least movement, which also names any vacant site, and a distance from the defect is from the nearest of that site and its H. r²SCAN and LAK are meta-GGAs, and HSE06 is a screened hybrid. A shift is a core electron's binding energy, as XPS sees it, less its element's mean in the perfect cell. An initial-state shift has no hole, and is that of the depth of r²SCAN's 1s level, for the metals too. A shift with the hole comes from the cost in total energy of taking an electron from one atom's O 1s, In 3d, Ga 2p or Zn 2p shell and out of the cell, while the valence electrons relax, without spin, and the atoms and the other core electrons are held. That cost less the 1s level's depth is set against its mean over eight O, or two atoms of that metal, drawn at random from the perfect cell, and the difference is added to the initial-state shift. A defect's cell is aligned with the perfect one on the levels of the half of the atoms that lie furthest from the defect. The atoms described are any hydroxyl's O, the nearest metal to any H on metal and, where electrons are trapped, the nearby metal or pair of metals whose spheres gain most s electrons in r²SCAN. Beside an H, those must also match the metals that hold the electrons in our DFT code. If that leaves no O or no metal, the most changed one is added, which is that within 4 Å whose 1s level the defect moves most, up or down. In, Ga and Zn count as bonded to O within 2.65, 2.35 and 2.5 Å, and to H within 2.45, 2.2 and 2.25, and H to O within 1.3.", "film's_making": "The film is modelled by 7 cubic, periodic and stoichiometric cells of 162 atoms, with no surface and no hydrogen of their own. A learned potential cooled each from a melt, at 10 K/ps from 1,900 to 700 K, at no pressure. 3 more of this film's cells were dropped for beginning to crystallise. r²SCAN relaxed the cells to zero pressure, though a cube keeps a shear stress of about 1 GPa, and aged them: it put a vacancy (neutral, and +2) or a proton at each O, or a hydride beside each metal atom, relaxed, undid that and relaxed again, and kept any form that was over 0.04 eV lower with no O–O or metal–metal bond. A wider search can still find lower ones. A sputtered or ALD film isn't made so, and its structure may differ.", "known_errors": "An initial-state shift can have the wrong sign beside a defect: in our first 450 or so defects, r²SCAN's hole added 0.4 to 1.0 eV at a hydroxyl, and took 0.3 to 1.0 eV from a metal with trapped electrons, 0.2 ± 0.1 from a hydride's metal and 0.1 ± 0.2 from an O beside a vacancy. Beside a charged defect that was alone, with no free carriers, the shifts would be roughly 0.2 eV higher for each positive charge and lower for each negative one, which can be 100% of them, and that isn't added. The few drawn atoms leave the zero of the shifts with a hole unsure by about 0.04 eV, or 8% of a shift of 0.5 eV. In five defects' cells, a cutoff of 600 eV or four k-points moved r²SCAN's shifts by at most 0.01 eV, or 2% of their mean size. Between gases, such shifts were within about 5% of those of PySCF with all electrons, though each metal had only two or three gases. No larger cell was tried, and no second code has repeated a film.", "lab_check": "Against hydroxyls' measured O 1s shifts in eight crystalline hydroxides and oxyhydroxides, r²SCAN's were 14% (0.16 eV) off on average, mostly too small, which passes our bar of 25%. LAK's and HSE06's were 12% off. In amorphous InGaZnO₄, ZnGa₂O₄ and ZnAl₂O₄, seven separations of O 1s from a metal's line, less the same in that metal's own oxide, were 92% (0.23 eV) off in r²SCAN, which misses that bar, though the sources themselves scatter by 0.1 to 0.3 eV. The shifts of metal–metal bonds in GaSe and InSe had the right sign and were 33% too small, but are too few for a test. No shift at a vacancy or a hydride was checked.", "series": "XPS shifts: added H atoms in amorphous In–Ga–Zn oxide (In:Ga:Zn = 2:1:3)", "cell": {"name": "cell 3, site 121", "atoms_with_no_defect": "In24 Ga12 Zn36 O90", "side_Å": 12.69, "film's_density_g/cm³": 6.06}, "charge": "−1", "hydrogen_is": "H on metal", "atoms_within_4_Å_of_the_defect_or_described_below,_by_their_numbers_in_this_cell,_xyz_in_Å": "H 162: 0.00 0.00 0.00; In 19: 1.38 -0.62 1.19; In 22: -1.22 0.63 -1.41; O 81: -2.67 0.17 0.01; O 94: -0.25 -0.49 2.69; O 121: 0.39 0.18 -2.76; O 89: 2.80 -0.46 -0.34; In 0: -2.15 0.21 2.10; O 143: 1.10 -2.78 0.61; O 125: -0.87 2.71 -1.19; O 72: 2.21 1.19 1.95; O 85: 2.24 2.28 -0.92; O 126: -1.80 -1.89 -2.28; Zn 58: -0.06 -1.70 -3.09; Zn 43: 0.85 3.44 -0.31; In 5: 2.59 -0.27 -2.45; O 123: 1.76 -2.28 -2.39; Ga 31: 3.22 1.93 0.59; Zn 66: -0.55 -3.60 1.18; O 120: -2.23 2.39 2.08; Zn 68: -1.82 3.46 0.39; Ga 32: 1.91 -3.37 -0.92", "about_this_form": ["This form came from a search for H on metal, which usually isn't the lowest at this charge: in r²SCAN a hydroxyl beside a metal–metal bond is often lower.", "The film doesn't go back once this defect is undone, so its changes include a lasting rearrangement."], "atoms": [{"line": "O 1s of atom 120", "is": "the most changed O within 4 Å", "neighbours_(and_how_many_O_each_metal_has)": "Zn at 2.04 Å (4 O), In at 2.19 Å (5 O), In at 2.22 Å (5 O), Zn at 2.27 Å (4 O)", "from_the_defect_Å": 3.88, "in_the_perfect_film": "Zn at 1.95 Å (4 O), In at 2.11 Å (5 O), In at 2.12 Å (5 O)", "moved_from_there_Å": 0.31, "initial-state_shift_in_r²SCAN_eV": 0.58, "of_which_the_change_from_the_perfect_film_eV": 0.34, "shift_with_the_hole_eV": {"r²SCAN": 0.17, "LAK": 0.2, "HSE06": 0.19}}, {"line": "In 3d of atom 19", "is": "the nearest metal to an H on metal", "neighbours": "O at 2.09, 2.13, 2.22, 2.26 and 2.33 Å; H at 1.92 Å; nearest metal Zn at 2.92 Å", "from_the_defect_Å": 1.92, "in_the_perfect_film": "O at 2.09, 2.15, 2.18, 2.19, 2.21 and 2.52 Å; nearest metal Zn at 3.01 Å", "moved_from_there_Å": 0.15, "initial-state_shift_in_r²SCAN_eV": -0.01, "of_which_the_change_from_the_perfect_film_eV": 0.07, "shift_with_the_hole_eV": {"r²SCAN": -0.18, "LAK": -0.19, "HSE06": -0.17}}], "other_atoms_within_4_Å": {"columns": "the atom (and its neighbours), its distance from the defect in Å, its initial-state shift in r²SCAN, and the change in that from the perfect film, in eV", "rows": ["In 22 (4 O and 1 H, was 4 O) 1.96 0.03 -0.24", "O 81 (In3) 2.67 -0.52 -0.33", "O 94 (In3Zn) 2.75 0.04 0.09", "O 121 (In2Zn2) 2.80 -0.03 -0.17", "O 89 (In2Zn) 2.86 -0.66 -0.12", "In 0 (5 O) 3.01 0.29 0.05", "O 143 (In2GaZn) 3.06 0.37 0.13", "O 125 (In2Zn2) 3.08 -0.13 -0.12", "O 72 (In2Ga) 3.17 -0.22 -0.07", "O 85 (InGaZn) 3.33 -0.08 0.00", "O 126 (GaZn2) 3.47 0.35 -0.03", "Zn 58 (4 O) 3.53 -0.11 -0.03", "Zn 43 (4 O) 3.55 -0.18 -0.01", "In 5 (6 O) 3.58 0.03 0.06", "O 123 (In2GaZn) 3.74 0.05 0.06", "Ga 31 (4 O) 3.79 -0.53 -0.01", "Zn 66 (4 O) 3.83 0.27 0.12", "Zn 68 (4 O) 3.92 0.15 0.10", "Ga 32 (4 O) 3.98 0.04 0.03"]}, "initial-state_shifts_in_r²SCAN_of_the_cell's_90_O": {"mean_change_from_the_perfect_film_of_the_11_within_4_Å_eV": -0.02, "greatest_eV": {"here": 0.66, "at_the_same_sites_in_the_perfect_film": 0.71}, "number_over_+0.8_eV": {"here": 0, "at_the_same_sites_in_the_perfect_film": 0}}, "rough_addition_to_the_shifts_beside_the_defect_if_it_were_alone,_with_no_background_or_free_carriers,_as_a_point_charge_in_the_film's_calculated_static_permittivity_eV": -0.18, "mean_seconds_for_one_hole_on_16_vCPUs,_with_the_last_two_starting_from_r²SCAN's_orbitals": {"the start in PBEsol": 221, "r²SCAN": 365, "LAK": 452, "HSE06": 2602}, "run_times": ["r²SCAN ground state, with core levels and field gradients, in VASP, 2 runs (162 to 163 atoms): 371 to 637 s each on 16 vCPUs (AMD EPYC, Intel Xeon).", "single points with a core hole in r²SCAN, then LAK, then HSE06, in VASP, 2 runs (163 atoms): 3,104 to 4,179 s each on 16 vCPUs (AMD EPYC).", "LAK ground state, with core levels and field gradients, in VASP (163 atoms): 1,049 s on 16 vCPUs (AMD EPYC).", "HSE06 ground state, with core levels and field gradients, in VASP (163 atoms): 4,062 s on 16 vCPUs (AMD EPYC)."]}